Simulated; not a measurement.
{"formula": "Ag8AuF6", "space_group": "P-3", "property": "optical response and colour of a metal", "method": {"name": "r²SCAN", "program": "dft", "known_error": "In our tests on 21 metals, its reflectance near 633 nm missed the measured one by 4 percentage points in the median, but by 19 to 28 in copper, TiN and AuAl₂, and in an earlier test by 38 in VN."}, "notes": ["The spectrum is that of independent particles, without local fields or spin–orbit coupling. The free electrons' damping isn't calculated, but taken as 0.1 eV. The transitions between bands are smeared by 0.1 eV, and their lifetimes, which would smooth peaks and dips, are left out.", "A reflectance is a flat surface's at normal incidence, and the colour is that of its mirror reflection in daylight. They and ε are means over polarisations. The film is free-standing and has that mean ε, and the sunlight is AM1.5G. The sphere is far smaller than the wavelength, and a value for a range is a mean over photon energy.", "r²SCAN puts the filled d bands of Ag too high, so any transitions from them begin too low, in a true metal by some tenths of an eV.", "The lowest plasmon is taken as the first energy at which ε₁ rises through zero with an ε₂ under 2, or under 5 if that zero is sharp."], "structure": {"cell": {"a": 6.53, "c": 6.296}, "sites": [["Ag", "2d", "1/3", "2/3", 0.0862], ["Ag", "6g", 0.0925, 0.3805, 0.7418], ["Au", "1a", 0, 0, 0], ["F", "6g", 0.0903, 0.3877, 0.3607]], "relaxed_in": "r²SCAN", "starting_structure": "a calculated one from the Alexandria database"}, "values": {"unscreened_plasma_energy_of_free_electrons_eV": 2.75, "least_unscreened_plasma_energy_over_polarisations_eV": 0.38, "polarisation_of_plasmon_and_onset": "across c", "lowest_plasmon_eV": null, "interband_onset_eV": null, "reflectance_percent": {"450 nm": 18, "550 nm": 21, "633 nm": 18, "650 nm": 18}, "permittivity_at_633_nm": {"ε1": 4.1, "ε2": 2.9}, "interband_ε2": {"0.5 eV": 14, "0.75 eV": 2.9, "1 eV": 1.5, "1.25 eV": 1.4, "1.5 eV": 2.3, "2 eV": 3.0, "3 eV": 2.9, "5 eV": 3.3}, "colour_CIELAB": {"L*": 52, "a*": -4, "b*": 5, "C*": 6}, "sunlight_absorbed_by_an_opaque_piece_percent": 67, "daylight_through_a_10_nm_film_percent": 66, "width_of_hyperbolic_range_eV": 0.99, "absorption_of_a_small_sphere_in_water_um2_per_um3": {"400 to 700 nm": 16, "700 to 1350 nm": 19}, "mean_interband_ε2_from_800_to_2500_nm": 2.9}, "ground_state": {"method": "r²SCAN", "program": "dft", "energy_above_hull_meV_per_atom": 107, "magnetic_order": "none"}, "notes_on_the_results": {"notes": ["The free electrons' plasma energy is 2.75 eV (3.4 across c and 0.4 along c). The plasmon is given for light polarised across c, where the crystal conducts best. That polarisation's ε₁ first rises through zero at 1.54 eV, but with an ε₂ of 2.6 that is too damped to count as a plasmon. With such a loss a zero counts only if its width is under a fifth of its energy, and this one's width is 0.80 eV. That polarisation has no plasmon up to 24 eV.", "Up to 8 eV, the mean ε₂ of the transitions between bands has local peaks of 4.3 at 2.3 eV and 4.5 at 3.6 eV. For light polarised across c, the ε₂ of the transitions between bands is already over 1 at 0.3 eV, the lowest energy that is looked at, so no onset is given.", "At 633 nm, by axis, ε is 1.9 + 2.8i across c and 8.5 + 3.2i along c. Depending on the polarisation, it reflects 15% across c and 26% along c, a contrast of 11 points.", "Between 0.5 and 5 eV, a small sphere of it in water absorbs with its most prominent peak at 1.27 eV, where its cross-section for each volume is 46 μm² per μm³ and ε is −3.4 + 2.0i for the polarisation that absorbs most. The sphere's plasmon needs ε₁ near −3.5 and a small ε₂.", "From 0.35 eV to 1.34 eV the crystal is hyperbolic: ε₁ is negative for one polarisation and positive for another, and in both larger in size than ε₂. The loss matters least at 0.80 eV, where ε is −19 + 5.6i across c and 7.6 + 0.43i along c. Its lower end is set by the negative ε₁, and just beyond it ε is −77 + 77i across c. Its upper end is set by the negative ε₁, and just beyond it ε is −2.0 + 2.0i across c."]}, "run_times": {"this_property": ["r²SCAN single point with independent-particle optics (15 atoms, 324 k-points, 179 bands, k·p interpolation between the k-points): 27 s on 16 vCPUs (AMD EPYC)."]}}